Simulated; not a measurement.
{"formula": "KScF4", "space_group": "C2/m", "property": "band gap under pressure", "method": {"name": "r²SCAN, from cells of slightly less and more volume with the shape and atoms relaxed, at 0 K", "program": "dft", "known_error": "In our tests of r²SCAN on nine mostly stiff crystals without moments, the gap's dE/d ln V was on average 1.0 eV from the measured one and its dE/dP 7 meV per GPa, though a soft crystal's error per GPa can be many times that."}, "notes": ["The remaining notes are on the crystal's structure and ground state.", "The gap of a halide in r²SCAN is typically 25 to 35% too narrow, by our tests."], "caution": "Some of these results are doubtful; see the notes after them.", "values": {"gap_slope_with_pressure_meV_per_GPa": null, "gap_slope_with_log_volume_eV": null, "least_direct_gap_slope_with_log_volume_eV": null, "hydrostatic_bulk_modulus_GPa": 32.7}, "structure": {"cell": {"a": 15.524, "b": 4.08, "c": 13.325, "beta": 108.08}, "sites": [["K", "4i", 0.2446, 0, 0.1357], ["K", "4i", 0.3623, 0, 0.6357], ["Sc", "4i", 0.0268, 0, 0.8603], ["Sc", "4i", 0.1215, 0, 0.6144], ["F", "2a", 0, 0, 0], ["F", "2c", 0, 0, 0.5], ["F", "4i", 0.0449, 0, 0.7158], ["F", "4i", 0.1041, 0, 0.2175], ["F", "4i", 0.1606, 0, 0.929], ["F", "4i", 0.1794, 0, 0.504], ["F", "4i", 0.2344, 0, 0.7326], ["F", "4i", 0.3813, 0, 0.3815], ["F", "4i", 0.4715, 0, 0.1441]], "relaxed_in": "r²SCAN", "starting_structure": "a measured one from the Crystallography Open Database"}, "ground_state": {"method": "r²SCAN", "program": "dft", "energy_above_hull_meV_per_atom": 11, "band_gap_eV": 6.93, "magnetic_order": "none"}, "notes_on_the_results": {"notes": ["With 2% less and more volume (steps of 0.02 in ln V), and the shape and atoms relaxed, the pressure changes by +0.67 and −0.63 GPa, which is a bulk modulus of 32.7 GPa. Each 1% of volume changes a by 0.66%, b by 0.12% and c by 0.22%, and the angles too.", "The r²SCAN gap changes by −6 meV when squeezed and by −13 meV when stretched. Those make no single slope. The squeezed side alone gives a dE/d ln V of 0.32 eV and the stretched side −0.67, and neither counts as a result.", "The least direct gap changes by −14 meV when squeezed and by +5 meV when stretched. Those make no single slope. The squeezed side alone gives a dE/d ln V of 0.71 eV and the stretched side 0.25, and neither counts as a result."]}, "run_times": {"this_property": ["r²SCAN relaxation in a fixed cell, 7 runs (24 atoms, 120 k-points): from 17 s (2 steps) to 47 s (5 steps) on 16 vCPUs (AMD EPYC), summing to 3.4 min.", "r²SCAN single point with band energies, 3 runs (24 atoms, 36 k-points): from 8 s (bands at 38 k-points) to 11 s (bands at 39 k-points) on 16 vCPUs (AMD EPYC), summing to 29 s.", "Together these used 62 vCPU-minutes."]}}